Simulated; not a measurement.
{"formula": "HfZrBi", "space_group": "P4/nmm", "property": "plasma frequency and Fermi velocity", "method": {"name": "r²SCAN", "program": "The DFT code and BoltzTraP2 26.3.1", "known_error": "In our tests on 28 metals, its plasma frequencies missed the measured ones by 13% in the median and were mostly too high, most of all in the magnets Fe and FeSn, at 1.7 and 2.6 times the measured."}, "notes": ["BoltzTraP2 interpolated the bands from 616 irreducible k-points. The sums over the Fermi surface are at 300 K, without spin–orbit coupling. The plasma frequency is Drude's, unscreened. All electrons are taken to have one mean free path λ, which isn't calculated. Correlations that make electrons heavier are left out."], "structure": {"origin_choice": 2, "cell": {"a": 4.131, "c": 8.252}, "sites": [["Hf", "2a", 0.75, 0.25, 0], ["Zr", "2c", 0.25, 0.25, 0.3659], ["Bi", "2c", 0.25, 0.25, 0.7291]], "relaxed_in": "r²SCAN", "starting_structure": "a calculated one from the Alexandria database"}, "values": {"plasma_frequency_eV": 3.89, "rms_fermi_velocity_1e5_m_per_s": 4.44, "resistivity_times_mean_free_path_1e-16_ohm_m2": 16.5, "lowest_plasma_frequency_eV": 2.38, "highest_plasma_frequency_eV": 4.46, "resistivity_times_mean_free_path_along_best_axis_1e-16_ohm_m2": 13.2, "resistivity_times_mean_free_path_along_worst_axis_1e-16_ohm_m2": 33.2}, "ground_state": {"method": "r²SCAN", "program": "dft", "energy_above_hull_meV_per_atom": 46, "magnetic_order": "none"}, "notes_on_the_results": {"notes": ["The plasma frequency is 4.46 eV in the ab plane and 2.38 along c, with a root mean square of 3.89. On their own k-mesh, these sums have 0.69 states per eV and atom at the Fermi level.", "The resistivity times λ is 13.2 × 10⁻¹⁶ Ω m² in the ab plane and 33.2 along c, with a harmonic mean of 16.5.", "The remaining notes are on the crystal's structure and ground state.", "The crystal's relaxation began in space group Pmmn with 6 atoms in the primitive cell, and ended within 0.03 Å of the higher symmetry of space group P4/nmm."]}, "run_times": {"this_property": ["r²SCAN single point with band energies (6 atoms, 294 k-points, bands at 107 k-points): 21 s on 4 vCPUs (Intel Xeon).", "r²SCAN single point with band energies, 4 runs (6 atoms, 294 k-points): from 8 s (bands at 252 k-points) to 20 s (bands at 616 k-points) on 16 vCPUs (Intel Xeon), summing to 61 s.", "BoltzTraP2, band interpolation and Boltzmann transport, 3 runs (6 atoms, 6 bands): from 6 s (107 irreducible k-points) to 6 s (616 irreducible k-points) on 4 vCPUs (AMD EPYC), summing to 18 s.", "Together these used 19 vCPU-minutes."]}}